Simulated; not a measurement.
{"formula": "CuAg4Au5", "space_group": "P4/mmm", "property": "electric field gradients and quadrupole couplings", "method": {"name": "r²SCAN", "program": "dft", "known_error": "These runs use's own PAW data, which differ from the ground state's."}, "notes": ["The gradients are for atoms at rest. Vzz is the tensor's principal value of largest size. A coupling is the size of eQVzz/h, for the isotope's tabulated quadrupole moment Q (Stone, IAEA, INDC(NDS)-0833, 2021). A site's number counts its element's sites in the structure's order.", "Spin–orbit coupling is left out, which can move the gradients at and beside Au. In our tests it moved some heavy elements' by next to nothing, and Bi's in Bi₂Se₃ by over half."], "caution": "Some of these results are doubtful; see the notes after them.", "values": {"sites": {"Cu": {"Vzz_1e21_V_per_m2": -0.8, "asymmetry": 0.0, "isotope": "63Cu", "quadrupole_coupling_size_MHz": 4.27, "highest_NQR_line_MHz": 2.14}, "Ag1": {"Vzz_1e21_V_per_m2": -2.29, "asymmetry": 0.0}, "Ag2": {"Vzz_1e21_V_per_m2": -2.31, "asymmetry": 0.0}, "Au1": {"Vzz_1e21_V_per_m2": 6.37, "asymmetry": 0.0, "Vzz_axis": "along c", "isotope": "197Au", "quadrupole_coupling_size_MHz": 84.3, "highest_NQR_line_MHz": 42.1}, "Au2": {"Vzz_1e21_V_per_m2": 6.11, "asymmetry": 0.0, "Vzz_axis": "along c", "isotope": "197Au", "quadrupole_coupling_size_MHz": 80.8, "highest_NQR_line_MHz": 40.4}, "Au3": {"Vzz_1e21_V_per_m2": 6.06, "asymmetry": 0.0, "Vzz_axis": "along c", "isotope": "197Au", "quadrupole_coupling_size_MHz": 80.2, "highest_NQR_line_MHz": 40.1}}}, "structure": {"cell": {"a": 2.888, "c": 20.134}, "sites": [["Cu", "1a", 0, 0, 0], ["Ag", "2g", 0, 0, 0.19], ["Ag", "2g", 0, 0, 0.3967], ["Au", "1d", 0.5, 0.5, 0.5], ["Au", "2h", 0.5, 0.5, 0.086], ["Au", "2h", 0.5, 0.5, 0.2933]], "relaxed_in": "r²SCAN", "starting_structure": "a calculated one from the Alexandria database"}, "ground_state": {"method": "r²SCAN", "program": "dft", "energy_above_hull_meV_per_atom": 0, "magnetic_order": "none"}, "notes_on_the_results": {"notes": ["At Au1, a coarser mesh of k-points changes the gradient by 8%.", "At Au2, a coarser mesh of k-points changes the gradient by 8%.", "At Au3, a coarser mesh of k-points changes the gradient by 8%.", "By Löwdin's projections in the DFT code, Au1's d orbitals hold 9.79 electrons, and dxy + dx²−y² − (dxz + dyz)/2 − dz² is −0.01, with z along the axis of Vzz; Au2's d orbitals hold 9.77 electrons, and dxy + dx²−y² − (dxz + dyz)/2 − dz² is −0.01, with z along the axis of Vzz; Au3's d orbitals hold 9.79 electrons, and dxy + dx²−y² − (dxz + dyz)/2 − dz² is −0.01, with z along the axis of Vzz. These counts move charge from anions to cations, so they compare only between sites with like neighbours, and to about 0.03 electron. A positive imbalance makes Vzz more positive, but uneven p orbitals, which aren't counted, often outweigh it.", "The gradient at Au1, Au2 and Au3 is less sure than the known error says. Those of linear gold(I) were 11 to 38% too small, and those of square-planar gold(III) up to 1.9 mm/s off, most of all where the measured one is near zero.", "At Cu, Ag1 and Ag2, a coarser mesh of k-points may change the gradient by up to a quarter, or by 0.04 × 10²¹ V/m² where it is small."]}, "run_times": {"this_property": ["r²SCAN single point with electric field gradients (10 atoms, 2,352 k-points): 2.3 min on 4 vCPUs (Intel Xeon).", "r²SCAN single point with electric field gradients on a coarser k-mesh as a check (10 atoms, 1,156 k-points): 40 s on 4 vCPUs (Intel Xeon).", "r²SCAN single point (10 atoms, 576 k-points): 42 s on 4 vCPUs (AMD EPYC).", "Together these used 15 vCPU-minutes."]}}